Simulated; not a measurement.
{"formula": "Ag2MnGeTe4", "space_group": "Pmn2_1", "property": "altermagnetism and spin splitting", "method": {"name": "r²SCAN+rVV10", "program": "dft", "known_error": "Its classing of a given order agreed with a second analysis for all 137 antiferromagnets in our tests, so it is as sure as the calculated order and structure."}, "notes": ["In the calculated order, spins are opposed in half of the Mn–Mn pairs at 6.16 Å and in all at 7.32 Å. The real crystal's pattern can be another.", "The values leave out spin–orbit coupling.", "The remaining notes are on the crystal's structure and ground state.", "Without a U, the gap in r²SCAN+rVV10 of a compound with moments on an open d shell can be several times too narrow.", "r²SCAN+rVV10 can choose the wrong magnetic order, or give one to a crystal that really has none."], "caution": "The crystal's structure or ground state is in some doubt; see the notes after the results.", "values": {"is_altermagnet": false, "largest_spin_moment_within_a_sphere_μB": 4.33, "best_other_order_less_best_altermagnet_meV_per_magnetic_atom": -6.2}, "structure": {"cell": {"a": 8.718, "b": 7.702, "c": 7.315}, "sites": [["Ag", "4b", 0.2451, 0.1793, 0], ["Mn", "2a", 0, 0.3468, 0.4777], ["Ge", "2a", 0, 0.6669, 0.984], ["Te", "2a", 0, 0.3556, 0.8507], ["Te", "2a", 0, 0.6714, 0.3403], ["Te", "4b", 0.243, 0.8368, 0.874]], "relaxed_in": "r²SCAN+rVV10", "starting_structure": "a calculated one from the Alexandria database"}, "ground_state": {"method": "r²SCAN+rVV10", "program": "dft", "energy_above_hull_meV_per_atom": 31, "magnetic_order": "antiferromagnetic"}, "notes_on_the_results": {"notes": ["It isn't an altermagnet, since a translation takes one spin's atoms to the other's, which makes the two spins' bands the same at every k-point. Of the orders that were searched, the best altermagnet lies 6.2 meV per Mn higher. That compares the best order of each sort on the structure and k-points of the search's rougher runs, and so leaves out what each gains by relaxing.", "The remaining notes are on the crystal's structure and ground state.", "The ground state's band edges weren't searched for again with spin–orbit coupling, so its gap with that may be too wide."]}}